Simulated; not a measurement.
{"formula": "Sc6ZnP2Se3", "space_group": "C2/m", "property": "electric field gradients and quadrupole couplings", "method": {"name": "r²SCAN", "program": "dft", "known_error": "In our tests on 74 crystals, 83 quadrupole couplings of various elements lay typically 10% from the measured ones, and within 25% four times in five, though small ones can be far off."}, "notes": ["The gradients are for atoms at rest. Vzz is the tensor's principal value of largest size. A coupling is the size of eQVzz/h, for the isotope's tabulated quadrupole moment Q (Stone, IAEA, INDC(NDS)-0833, 2021). A site's number counts its element's sites in the structure's order."], "caution": "Some of these results are doubtful; see the notes after them.", "structure": {"cell": {"a": 16.785, "b": 3.775, "c": 7.763, "beta": 104.34}, "sites": [["Sc", "4i", 0.1648, 0, 0.0948], ["Sc", "4i", 0.1731, 0, 0.5702], ["Sc", "4i", 0.4967, 0, 0.7487], ["Zn", "2a", 0, 0, 0], ["P", "4i", 0.3337, 0, 0.6665], ["Se", "2c", 0, 0, 0.5], ["Se", "4i", 0.3321, 0, 0.1693]], "relaxed_in": "r²SCAN", "starting_structure": "a calculated one from the Alexandria database"}, "values": {"sites": {"Sc1": {"Vzz_1e21_V_per_m2": -0.94, "asymmetry": 0.31, "Vzz_axis": "along its bonds to Se and Zn", "isotope": "45Sc", "quadrupole_coupling_size_MHz": 4.98, "highest_NQR_line_MHz": 1.06}, "Sc2": {"Vzz_1e21_V_per_m2": 0.24, "asymmetry": 0.37, "Vzz_axis": "at 48° to its shortest bond (to P)", "isotope": "45Sc", "quadrupole_coupling_size_MHz": 1.26, "highest_NQR_line_MHz": 0.266}, "Sc3": {"Vzz_1e21_V_per_m2": 0.58, "asymmetry": 0.14, "Vzz_axis": "along its bonds to P and Se", "isotope": "45Sc", "quadrupole_coupling_size_MHz": 3.06, "highest_NQR_line_MHz": 0.655}, "Zn": {"Vzz_1e21_V_per_m2": 3.62, "asymmetry": 0.89, "isotope": "67Zn", "quadrupole_coupling_size_MHz": 10.7, "highest_NQR_line_MHz": 2.88}, "P": {"Vzz_1e21_V_per_m2": 0.22, "asymmetry": 0.76}, "Se1": {"Vzz_1e21_V_per_m2": 2.38, "asymmetry": 0.16}, "Se2": {"Vzz_1e21_V_per_m2": 1.32, "asymmetry": 0.23}}}, "ground_state": {"method": "r²SCAN", "program": "dft", "energy_above_hull_meV_per_atom": 68, "magnetic_order": "none"}, "notes_on_the_results": {"notes": ["At Zn, P, Se1 and Se2, a coarser mesh of k-points may change the gradient by up to a quarter, or by 0.04 × 10²¹ V/m² where it is small.", "Where the asymmetry is near 1, Vzz's sign and axis say little."]}, "run_times": {"this_property": ["r²SCAN single point with electric field gradients, 2 runs (12 atoms): 25 s (450 k-points) and 29 s (864 k-points) on 16 vCPUs (AMD EPYC)."]}}